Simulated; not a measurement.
{"material": "amorphous SiO₂/largely crystalline HfO₂ with an oxide layer of Tl, at 3.6×10¹⁴ cations/cm²", "family": "thinner and thicker dipole layers between amorphous silica and largely crystalline hafnia", "design": {"dopant": "Tl", "codopant": null, "share": 50, "cations": 4}, "added_cations_1e14_per_cm2": {"Tl": 3.63}, "method": "Learned potentials made this structure. NEP89 quenched the two films, and PET-MAD relaxed them, and then, with every mass set to 25 u, melted the middle of the stack at 5000 K, held it at 3200 K for 4.5 ps, cooled it to 1400 K in 9 ps and then to 100 K, and relaxed it. r²SCAN at 500 eV (PAW, Γ point, dipole correction) then relaxed it for up to 12 steps, towards 0.12 eV/Å. Atoms tagged 0 stayed where the potentials put them, and those tagged 2 moved as one body. The undoped stacks' and crystalline oxides' values were calculated beforehand in the DFT code, with the same PAW files. A threshold shift is the vacuum step of a blank, which is the same stack with a layer of HfO₂, less this stack's. The blank's layer has as many cations as this one. What HSE06 adds to the blank is taken from a blank with eight. No cell was tested for whether bonds still join the silica to the hafnia.", "check_against_measurements": "At this dose the method failed its check. With La, Al and Y, mean shifts from the blank were 0.165 V off, where predicting no shift gives 0.166, though the three came out in the measured order. From the stack with no layer, which wasn't the check's zero, they were 0.05 V off. The measured values were interpolated or scaled from other doses, and the other elements and quantities are unchecked at this one. No measured shift was compared for Tl.", "limits": "There is no silicon channel, gate metal or fixed charge, and the layer was put at the interface by hand. The potentials have no explicit long-range electrostatics. PET-MAD's energies favour large dipoles more than r²SCAN's do, so it probably exaggerates differences between layers. The slab's free faces can set its gap. The melt's height is fixed by an assumed volume for each oxide, which the added thickness mostly repeats.", "note": "This is one small glass. Its step scatters from glass to glass by 0.6 to 1.2 V, depending on the layer, so only the mean of many is a prediction. A state's shares are as the DFT code divides it among the atoms, and another division would give other shares.", "zero_of_the_shifts": "The blank only adds HfO₂ to HfO₂, which should shift nothing, yet its vacuum step lies 0.21 ± 0.05 V from that of the stack with no layer, for an unknown cause. So the zero of these shifts is unsure by about that much, and those from the blank were mostly more negative than the measured ones.", "threshold_shift_of_all_cells_V": {"mean": -0.675, "standard_error": 0.078, "cells": 127, "mean_from_the_stack_with_no_layer": -0.463}, "r2SCAN": {"vacuum_step_hafnia_less_silica_eV": -0.972, "slab_gap_eV": 3.634, "highest_filled_state_shares": {"O": 0.69, "Si": 0.04, "Hf": 0.01, "Tl": 0.26}, "lowest_empty_state_shares": {"O": 0.38, "Si": 0.0, "Hf": 0.37, "Tl": 0.25}, "threshold_shift_V": -0.25, "largest_force_left_eV_per_angstrom": 0.083, "dopants": {"Tl": {"effective_coordination_number": 3.75, "oxygen_bond_angstrom": 2.672, "share_of_its_oxygens_on_Si": 0.65, "share_of_its_oxygens_on_Hf": 0.47}}, "Si_O_Si_bridges": 46, "oxygens_on_one_Si": 4, "O_O_bonds": 0}, "structure_from_the_learned_potentials": {"cell_angstrom": [10.5, 10.5, 28.0], "elements": "O O Si O Si O Si O O O O Si O Si O O Si O O O O O O Si O O O O Si O O O Si Si Si O O Si O O Si O Si O O Si Si O O Si O Si Si O Si Si O O O O O O O O O O O Si O O Si Si Hf O O Hf O Hf Hf O O O O O O Hf O Hf O O O O O Hf Hf O Hf Hf O O Hf Hf O O Hf Hf Hf O O Hf O Hf O O O O O O Hf Hf O O O Hf O Hf O O O O O O O O O O O O Hf O O O Hf Hf Tl O Tl Tl Tl O", "tags": "111000110001001010101111110011110111101001001100010100001011100110110101222222112212222211212222122111211211212111222212121211211121111121121121111111", "positions_angstrom": [[7.01, 2.769, 10.636], [3.114, 5.674, 10.051], [0.331, 6.192, 10.863], [10.055, 2.446, 9.115], [4.059, 4.326, 6.165], [10.076, 6.903, 7.956], [3.047, 6.214, 11.601], [8.136, 1.464, 12.587], [9.13, 8.247, 6.078], [6.52, 6.773, 7.919], [8.006, 0.011, 6.01], [4.279, 8.822, 10.688], [5.602, 4.932, 6.099], [1.937, 6.441, 5.857], [0.929, 7.401, 9.924], [5.473, 0.71, 6.747], [6.908, 5.194, 13.995], [7.048, 4.171, 8.151], [7.135, 6.419, 12.835], [9.766, 10.467, 7.863], [8.999, 0.399, 10.342], [5.484, 8.05, 9.978], [3.578, 9.627, 9.467], [3.083, 0.657, 9.504], [4.923, 3.9, 9.706], [9.425, 6.398, 11.651], [3.003, 5.303, 5.319], [2.064, 6.485, 7.482], [9.027, 0.192, 11.967], [7.11, 3.794, 13.142], [2.176, 3.323, 9.439], [4.013, 5.637, 12.675], [3.913, 1.186, 6.591], [7.825, 6.504, 11.32], [6.53, 4.03, 9.712], [4.652, 9.907, 11.887], [1.447, 6.03, 12.02], [9.46, 9.825, 6.373], [7.121, 5.297, 10.513], [7.665, 1.368, 8.204], [1.809, 9.397, 6.114], [7.89, 7.676, 10.143], [6.841, 5.403, 7.096], [6.835, 9.361, 8.123], [8.566, 9.32, 12.56], [0.636, 3.326, 9.962], [6.793, 7.977, 8.978], [0.389, 10.054, 5.589], [3.007, 0.001, 5.882], [4.283, 0.981, 12.019], [3.948, 2.685, 5.872], [3.444, 4.342, 9.227], [1.074, 7.456, 8.317], [0.328, 6.162, 5.552], [9.141, 1.09, 8.879], [9.542, 6.713, 6.43], [2.739, 1.266, 12.752], [3.537, 4.511, 7.645], [4.066, 1.487, 10.499], [5.465, 1.833, 12.682], [0.104, 4.841, 9.988], [3.166, 1.264, 8.037], [1.465, 8.93, 7.677], [0.77, 2.765, 11.508], [3.271, 7.839, 11.443], [2.218, 7.992, 5.352], [0.115, 0.466, 12.479], [6.914, 2.473, 12.238], [8.254, 5.712, 6.316], [1.664, 0.639, 10.315], [6.946, 0.243, 7.253], [1.323, 1.256, 11.784], [9.904, 8.824, 22.244], [2.901, 2.326, 20.675], [8.15, 4.73, 22.671], [8.153, 0.916, 21.156], [9.899, 2.328, 20.672], [4.652, 0.916, 21.159], [4.946, 5.11, 16.873], [8.218, 1.321, 18.94], [2.901, 7.574, 20.659], [1.153, 9.968, 22.676], [9.882, 9.168, 17.276], [8.156, 9.972, 22.677], [9.903, 5.047, 20.856], [6.403, 8.825, 22.248], [6.401, 10.301, 20.866], [1.154, 6.162, 21.139], [4.186, 0.389, 15.278], [1.23, 3.673, 18.821], [4.649, 9.972, 22.681], [1.017, 0.599, 15.571], [9.908, 7.574, 20.656], [2.903, 3.58, 22.257], [6.402, 3.583, 22.252], [8.15, 2.286, 22.628], [2.941, 2.517, 18.577], [9.901, 3.581, 22.254], [9.904, 10.301, 20.86], [6.478, 6.378, 17.047], [4.748, 10.348, 17.24], [8.22, 5.157, 17.161], [4.654, 2.284, 22.632], [5.519, 5.226, 14.861], [6.248, 7.735, 18.524], [1.153, 0.915, 21.154], [9.785, 2.596, 18.645], [1.227, 6.289, 18.946], [1.152, 7.526, 22.614], [10.099, 7.63, 18.512], [1.153, 4.724, 22.672], [1.214, 4.926, 17.287], [1.267, 8.778, 18.96], [6.173, 1.237, 17.02], [6.403, 5.048, 20.851], [8.155, 7.532, 22.61], [6.398, 2.327, 20.672], [2.904, 5.045, 20.858], [2.956, 7.634, 18.465], [8.153, 6.165, 21.137], [8.199, 6.779, 18.874], [4.654, 4.729, 22.673], [9.941, 3.668, 16.88], [2.902, 8.823, 22.247], [0.886, 1.108, 18.881], [1.18, 10.134, 17.42], [1.148, 2.281, 22.629], [4.701, 6.362, 18.901], [4.555, 8.904, 18.798], [6.389, 9.093, 17.083], [6.404, 7.578, 20.658], [2.896, 1.0, 17.3], [4.527, 3.68, 18.324], [2.977, 6.017, 16.962], [8.23, 3.914, 18.828], [2.461, 3.368, 16.396], [4.656, 7.531, 22.61], [2.789, 8.952, 16.929], [6.44, 2.494, 18.478], [2.902, 10.299, 20.863], [10.091, 6.222, 17.013], [4.664, 1.194, 19.059], [4.653, 6.164, 21.137], [2.666, 1.56, 15.323], [7.998, 10.494, 15.847], [6.604, 3.858, 16.94], [4.372, 7.507, 14.171], [9.813, 7.996, 14.04], [9.766, 3.175, 14.33], [8.164, 5.236, 15.047]]}, "structure_after_r2SCAN": {"cell_angstrom": [10.5, 10.5, 28.0], "elements": "O O Si O Si O Si O O O O Si O Si O O Si O O O O O O Si O O O O Si O O O Si Si Si O O Si O O Si O Si O O Si Si O O Si O Si Si O Si Si O O O O O O O O O O O Si O O Si Si Hf O O Hf O Hf Hf O O O O O O Hf O Hf O O O O O Hf Hf O Hf Hf O O Hf Hf O O Hf Hf Hf O O Hf O Hf O O O O O O Hf Hf O O O Hf O Hf O O O O O O O O O O O O Hf O O O Hf Hf Tl O Tl Tl Tl O", "tags": "111000110001001010101111110011110111101001001100010100001011100110110101222222112212222211212222122111211211212111222212121211211121111121121121111111", "positions_angstrom": [[7.169, 2.824, 10.577], [3.166, 5.657, 10.073], [0.42, 6.162, 10.82], [10.055, 2.446, 9.115], [4.059, 4.326, 6.165], [10.076, 6.903, 7.956], [3.106, 6.175, 11.638], [8.279, 1.494, 12.544], [9.13, 8.247, 6.078], [6.52, 6.773, 7.919], [8.006, 0.011, 6.01], [4.33, 8.79, 10.699], [5.602, 4.932, 6.099], [1.937, 6.441, 5.857], [0.994, 7.402, 9.918], [5.473, 0.71, 6.747], [7.273, 5.318, 13.829], [7.048, 4.171, 8.151], [7.255, 6.544, 12.697], [9.766, 10.467, 7.863], [9.056, 0.384, 10.331], [5.533, 7.989, 10.02], [3.639, 9.562, 9.448], [3.176, 0.604, 9.478], [4.972, 3.904, 9.724], [9.506, 6.395, 11.549], [3.003, 5.303, 5.319], [2.064, 6.485, 7.482], [9.144, 0.205, 11.952], [7.369, 3.877, 13.03], [2.234, 3.298, 9.414], [4.021, 5.557, 12.728], [3.913, 1.186, 6.591], [7.926, 6.569, 11.205], [6.579, 4.061, 9.707], [4.759, 9.91, 11.842], [1.494, 5.996, 12.009], [9.46, 9.825, 6.373], [7.163, 5.371, 10.435], [7.665, 1.368, 8.204], [1.809, 9.397, 6.114], [7.977, 7.744, 10.057], [6.841, 5.403, 7.096], [6.835, 9.361, 8.123], [8.696, 9.336, 12.562], [0.69, 3.3, 9.918], [6.793, 7.977, 8.978], [0.389, 10.054, 5.589], [3.007, 0.001, 5.882], [4.464, 1.002, 11.92], [3.948, 2.685, 5.872], [3.492, 4.332, 9.232], [1.074, 7.456, 8.317], [0.328, 6.162, 5.552], [9.141, 1.09, 8.879], [9.542, 6.713, 6.43], [2.926, 1.343, 12.629], [3.537, 4.511, 7.645], [4.24, 1.429, 10.379], [5.613, 1.935, 12.536], [0.194, 4.827, 9.932], [3.166, 1.264, 8.037], [1.465, 8.93, 7.677], [0.859, 2.753, 11.462], [3.343, 7.808, 11.485], [2.218, 7.992, 5.352], [0.248, 0.456, 12.44], [7.1, 2.537, 12.178], [8.254, 5.712, 6.316], [1.779, 0.625, 10.306], [6.946, 0.243, 7.253], [1.45, 1.264, 11.76], [10.643, 9.079, 21.832], [3.639, 2.582, 20.263], [8.888, 4.986, 22.258], [8.891, 1.171, 20.743], [10.637, 2.584, 20.26], [5.39, 1.171, 20.746], [5.584, 5.372, 16.712], [8.936, 1.558, 18.513], [3.639, 7.829, 20.247], [1.891, 10.223, 22.264], [10.597, 9.414, 16.883], [8.894, 10.228, 22.264], [10.641, 5.302, 20.444], [7.141, 9.08, 21.836], [7.139, 10.556, 20.454], [1.892, 6.417, 20.726], [4.772, 0.613, 14.845], [1.922, 3.942, 18.448], [5.387, 10.227, 22.269], [1.627, 0.976, 15.283], [10.646, 7.83, 20.244], [3.641, 3.835, 21.845], [7.14, 3.838, 21.84], [8.888, 2.542, 22.216], [3.616, 2.748, 18.185], [10.639, 3.836, 21.842], [10.642, 10.556, 20.448], [7.166, 6.668, 16.673], [5.482, 10.625, 16.77], [8.893, 5.434, 16.833], [5.392, 2.54, 22.22], [5.924, 5.37, 14.704], [6.982, 8.038, 18.11], [1.891, 1.17, 20.742], [10.505, 2.851, 18.236], [1.928, 6.552, 18.541], [1.89, 7.781, 22.202], [10.816, 7.886, 18.113], [1.891, 4.98, 22.26], [1.9, 5.183, 16.91], [1.982, 9.05, 18.588], [6.838, 1.557, 16.533], [7.141, 5.303, 20.438], [8.893, 7.787, 22.198], [7.136, 2.582, 20.26], [3.642, 5.3, 20.446], [3.646, 7.913, 18.056], [8.891, 6.42, 20.724], [8.921, 7.03, 18.473], [5.392, 4.984, 22.26], [10.646, 3.936, 16.483], [3.64, 9.078, 21.834], [1.646, 1.381, 18.495], [1.882, 10.385, 17.031], [1.886, 2.537, 22.217], [5.421, 6.638, 18.521], [5.254, 9.163, 18.304], [7.186, 9.423, 16.709], [7.143, 7.833, 20.246], [3.624, 1.22, 16.918], [5.225, 3.91, 18.081], [3.657, 6.289, 16.611], [8.993, 4.18, 18.471], [3.187, 3.622, 16.117], [5.394, 7.786, 22.198], [3.411, 9.165, 16.483], [7.139, 2.706, 18.089], [3.64, 10.554, 20.451], [10.78, 6.487, 16.604], [5.418, 1.416, 18.636], [5.391, 6.419, 20.725], [3.304, 1.858, 14.983], [8.807, 10.835, 15.523], [7.287, 4.152, 16.677], [4.682, 7.591, 14.067], [10.229, 8.034, 13.842], [10.179, 3.423, 14.018], [8.646, 5.437, 14.708]]}, "run_times": ["melt and quench of 2 cells with the learned potential PET-MAD, 64 runs (150 atoms): 1,851 to 4,333 s each on 4 vCPUs (AMD EPYC, Intel Xeon).", "r²SCAN relaxation, 127 runs (150 atoms): 107 to 1,980 s each on 16 vCPUs (AMD EPYC, Intel Xeon).", "HSE06 single point, 4 runs (150 atoms): 478 to 861 s each on 16 vCPUs (AMD EPYC, Intel Xeon)."]}